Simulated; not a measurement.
{"formula": "Mn2Pd6Ag", "space_group": "C2/m", "property": "orbital make-up of the electronic states", "method": {"name": "r²SCAN, with Löwdin's projections of the states", "program": "our DFT code", "known_error": "In our tests on 61 crystals, our DFT code and VASP agreed within 0.05 eV on a centre and 1 point on a share nine times in ten, but another choice of orbitals often changes a share by 10 to 60% of itself, and typically moves a centre by 0.1 eV, or by 0.3 for an early metal's d and 0.7 for a metal's p."}, "notes": ["Our DFT code projects the states on free atoms' orbitals, made orthogonal by Löwdin's method, and our own script averages over energy, so counts and shares are approximate.", "A shell's centre is the mean energy of the middle 80% of its filled states, over all its element's atoms, and its marks are the means around their 10% and 90% points. Its count includes its share of the bonds, so a formally empty shell has one too.", "Energies are from the Fermi level, and states are counted down to −12 eV. A shell may have gaps between its marks, so its centre is a mean and needn't be a level. Weight in a distant band can pull a mark far out, and the centre too.", "Densities of states are of both spins, and are converged to about 5%, except beside narrow peaks and in dips. Those at the Fermi level are averaged over about 0.1 eV, so beside a steep edge they take in its tail.", "The rest of the states lies in shells that aren't named, such as most elements' outer s, or in no orbital, as between the atoms. Most metals' empty p shells aren't projected on, so their neighbours' counts and shares take in part of that weight.", "The remaining notes are on the crystal's structure and ground state.", "r²SCAN can give a metal moments that are too large, or that the real one lacks, and can choose the wrong order."], "values": {"filled_shells": {"Mn 3d": {"electrons_per_atom": 5.4, "centre_eV": -3.06, "lower_mark_eV": -4.7, "upper_mark_eV": -1.3}, "Pd 4d": {"electrons_per_atom": 9.4, "centre_eV": -2.53, "lower_mark_eV": -4.6, "upper_mark_eV": -0.7}, "Ag 4d": {"electrons_per_atom": 9.8, "centre_eV": -4.69, "lower_mark_eV": -5.5, "upper_mark_eV": -2.3}}, "states_at_the_fermi_level_per_eV_per_atom": 0.4, "mean_states_per_eV_per_atom_in_ranges_from_the_fermi_level": {"−1.5 to 0 eV": 1.37, "−0.3 to 0 eV": 0.58, "0 to 0.3 eV": 0.32, "0 to 1.5 eV": 0.37}, "shares_at_the_fermi_level_percent": {"Pd 4d": 66, "Mn 3d": 6, "Ag 4d": 1, "the rest": 27}, "states_at_the_fermi_level_per_eV_per_atom_of_its_element": {"Mn 3d": 0.1, "Pd 4d": 0.4, "Ag 4d": 0.048}}, "structure": {"cell": {"a": 8.607, "b": 4.005, "c": 8.245, "beta": 106.3}, "sites": [["Mn", "4i", 0.3246, 0, 0.7697], ["Pd", "4i", 0.0036, 0, 0.334], ["Pd", "4i", 0.3342, 0, 0.4449], ["Pd", "4i", 0.3363, 0, 0.1104], ["Ag", "2a", 0, 0, 0]], "relaxed_in": "r²SCAN", "starting_structure": "a calculated one from the Alexandria database"}, "ground_state": {"method": "r²SCAN", "program": "our DFT code", "energy_above_hull_meV_per_atom": 26, "magnetic_order": "antiferromagnetic"}, "notes_on_the_results": {"notes": ["Within 1.5 eV of the Fermi level the density of states, per eV and atom and averaged over about 0.1 eV, is highest (1.81) at −1.15 eV. Within 1.5 eV of the Fermi level it is lowest (0.27) at +0.40 eV."]}, "run_times": {"this_property": ["Our DFT code, r²SCAN single point with density of states (9 atoms, 500 k-points, 2,916-point k-mesh for the density of states, spin-polarised): 3.6 min on 16 vCPUs (AMD EPYC)."]}}